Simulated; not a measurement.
{"formula": "CaOsBr6", "space_group": "C2/m", "property": "orbital make-up of the electronic states", "method": {"name": "r²SCAN+rVV10, with Löwdin's projections of the states", "program": "our DFT code", "known_error": "In our tests on 61 crystals, our DFT code and VASP agreed within 0.05 eV on a centre and 1 point on a share nine times in ten, but another choice of orbitals often changes a share by 10 to 60% of itself, and typically moves a centre by 0.1 eV, or by 0.3 for an early metal's d and 0.7 for a metal's p."}, "notes": ["Our DFT code projects the states on free atoms' orbitals, made orthogonal by Löwdin's method, and our own script averages over energy, so counts and shares are approximate.", "A shell's centre is the mean energy of the middle 80% of its filled states, over all its element's atoms, and its marks are the means around their 10% and 90% points. Its count includes its share of the bonds, so a formally empty shell has one too.", "Energies are from the valence-band top, and states are counted down to −12 eV, or −17 for Br 4p. A shell may have gaps between its marks, so its centre is a mean and needn't be a level. Weight in a distant band can pull a mark far out, and the centre too.", "The shares of the highest filled and the lowest empty state are means over any states that are degenerate with them. Those within 0.3 eV can differ, since a flatter band nearby can outweigh that state.", "The rest of the states lies in shells that aren't named, such as most elements' outer s, or in no orbital, as between the atoms. Most metals' empty p shells aren't projected on, so their neighbours' counts and shares take in part of that weight.", "The empty d shell of Ca is projected on for the shares, and not for the counts.", "The d shell of Ca is wide enough to take in part of the neighbours' states, so its weight in the filled states can be too high.", "These states are calculated without spin–orbit coupling, which would split Br 4p and Os 5d, and could mix or swap the make-up of the band edges.", "The remaining notes are on the crystal's structure and ground state.", "The ground state's two gaps alone don't show whether spin–orbit coupling has inverted the bands.", "Without a U, the gap in r²SCAN+rVV10 of a compound with moments on an open d shell can be several times too narrow.", "With spin–orbit coupling a gap in r²SCAN+rVV10 is usually too narrow, unless the bands are inverted, so it needn't be nearer the real one than the gap without.", "The magnetic orders were compared without spin–orbit coupling, which is strong on Os, and can change which is lowest.", "r²SCAN+rVV10 can choose the wrong magnetic order, or give one to a crystal that really has none."], "caution": "The crystal's structure or ground state is in some doubt; see the notes after the results.", "structure": {"cell": {"a": 8.176, "b": 10.551, "c": 6.846, "beta": 111.19}, "sites": [["Ca", "2a", 0, 0, 0], ["Os", "2c", 0, 0, 0.5], ["Br", "4i", 0.2698, 0, 0.4109], ["Br", "8j", 0.1342, 0.1696, 0.7654]], "relaxed_in": "r²SCAN+rVV10", "starting_structure": "a calculated one from the Alexandria database"}, "values": {"filled_shells": {"Os 5d": {"electrons_per_atom": 6.3, "centre_eV": -3.3, "lower_mark_eV": -4.8, "upper_mark_eV": -0.5}, "Br 4p": {"electrons_per_atom": 5.4, "centre_eV": -2.66, "lower_mark_eV": -4.7, "upper_mark_eV": -1.2}}, "shares_within_0.3_eV_of_the_valence_band_top_percent": {"Os 5d": 60, "Br 4p": 38, "Ca 3d": 1, "the rest": 2}, "shares_within_0.3_eV_of_the_conduction_band_bottom_percent": {"Os 5d": 70, "Br 4p": 28, "Ca 3d": 1, "the rest": 2}, "shares_of_the_highest_filled_state_percent": {"Os 5d": 59, "Br 4p": 41, "the rest": 1}, "shares_of_the_lowest_empty_state_percent": {"Os 5d": 69, "Br 4p": 28, "the rest": 2}}, "ground_state": {"method": "r²SCAN+rVV10", "program": "our DFT code", "energy_above_hull_meV_per_atom": 71, "magnetic_order": "antiferromagnetic", "kind_of_order_is_decided_in_this_method": false}, "notes_on_the_results": {"notes": ["The remaining notes are on the crystal's structure and ground state.", "Started from a learned potential's guess instead, DFT relaxes the crystal into another form, with space group P-31m and 31.50 Å³ per atom, which is 16 meV per atom lower, and which the energy above the hull doesn't count.", "By the formula's charges, its Os has four 5d electrons, and in an octahedron spin–orbit coupling usually leaves such an ion with no moment (J = 0). So the real crystal may well have no moments on Os, and no order of them. In our tests K₂OsBr₆ and Ba₂YIrO₆ kept their moments even with the coupling, though both are really non-magnetic (Warzanowski et al., doi:10.1103/PhysRevB.108.125120, 2023; and Hammerath et al., arXiv:1707.06027, 2017)."]}, "run_times": {"this_property": ["Our DFT code, r²SCAN+rVV10 single point with density of states, 2 runs (16 atoms, 60 k-points, 432-point k-mesh for the density of states, spin-polarised): 1.8 to 2.2 min each on 16 vCPUs (Intel Xeon).", "Of these, the runs added for the analysis of the shells (methods run: r²SCAN+rVV10) used 29 vCPU-minutes.", "Of these, the runs added for the analysis of the band edges (methods run: r²SCAN+rVV10) used 35 vCPU-minutes.", "A calculation may also rest on runs that weren't added for it."]}}